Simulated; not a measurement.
{"formula": "NdRh3C", "space_group": "Pm-3m", "property": "surface energy and work function", "of": {"face": "(1 1 0)", "termination": "half a plane of Rh, with NdRhC at 1.49 Å beneath it as cut"}, "method": {"name": "r²SCAN on a slab", "program": "our DFT code", "known_error": "In our r²SCAN tests, work functions were 0.2 eV too low on average and up to 0.7 (37 faces of 16 crystals), and five elements' mean surface energies within 21% of measurement; compounds' are untested."}, "notes": ["The surface stress is rough: in our test on one face of a metal, it went from 0.8 to 1.9 N/m with the mesh and the thickness.", "The cut leaves half of one plane on each side, and a face that ends in a whole plane can have very different values.", "The cut breaks 24.0 Nd–Rh (2.97 Å), 24.0 Rh–Rh (2.97 Å) and 8.0 Rh–C (2.10 Å) bonds per nm², for the two new faces together.", "The slab is bare and stoichiometric. A learned potential (PET-OMat) chose its cut and starting positions, from which r²SCAN relaxed it. A reconstruction may have been missed, and no other thickness was tried.", "The remaining notes are on the crystal's structure and ground state.", "Nd is calculated as trivalent, with its 4f electrons held in the core, so their moment and levels are left out. Its PAW file is pslibrary's, regenerated with an added f projector that was set by agreement with VASP."], "values": {"surface_energy_J_per_m2": 1.77, "work_function_eV": 3.59, "tensile_surface_stress_averaged_over_directions_N_per_m": 2.1, "outer_atoms_move_out_from_slab_middle_A": {"Rh": -0.25}}, "structure": {"cell": {"a": 4.204}, "sites": [["Nd", "1a", 0, 0, 0], ["Rh", "3c", 0, 0.5, 0.5], ["C", "1b", 0.5, 0.5, 0.5]], "relaxed_in": "r²SCAN", "starting_structure": "a calculated one from the Materials Project", "slab": {"atoms": 50, "thickness_A": 14.9, "surface_cell": {"a": 5.95, "b": 8.41, "gamma": 90.0}}}, "ground_state": {"method": "r²SCAN", "program": "our DFT code", "energy_above_hull_meV_per_atom": 0, "magnetic_order_without_4f_moments": "none"}, "run_times": {"this_property": ["The learned potential PET-OMat, first guess at the structure, which DFT may not use (5 atoms): 12 s on 4 vCPUs (AMD EPYC).", "The learned potential PET-OMat, screening and relaxations of candidate slabs, 3 runs (at most 112 atoms): from 25 s (1 face) to 1.7 min (7 faces) on 16 vCPUs, summing to 2.8 min.", "Our DFT code, r²SCAN relaxation in a fixed cell, 4 runs (cell with vacuum): from 29 s (20 atoms, 81 k-points, 6 steps) to 1.7 min (60 atoms, 28 k-points, 7 steps) on 16 vCPUs (AMD EPYC), summing to 4.0 min.", "Our DFT code, r²SCAN single point, 6 runs: from 20 s (10 atoms, 1,540 k-points) to 2.0 min (60 atoms, 60 k-points, cell with vacuum) on 16 vCPUs (AMD EPYC), summing to 5.5 min.", "Our DFT code, r²SCAN single point, 2 runs (5 atoms): 16 s (2,704 k-points) and 40 s (2,700 k-points) on 4 vCPUs (AMD EPYC).", "Together these used 3.4 vCPU-hours.", "These runs were for 4 cuts of its faces together."]}}